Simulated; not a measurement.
{"material": "In(101) on BaF₂(110) (fluorite structure)", "family": "metal films on oxides and halides", "design": {"metal": "In(101)", "substrate": "BaF2(110)"}, "interface": "In(101) on BaF₂(110) (fluorite structure)", "metal_structure": "body-centred tetragonal", "model": "A clean film on a clean face, at 0 K. It is strained to a common cell with at least six of its atoms to a layer, and never to a smaller one or a multiple of that, even where the two lattices match, so it usually meets the face at many different sites. The work of adhesion is the work to part them, or twice the metal's surface energy if that is less. The contact angle follows from it by the Young–Dupré equation.", "method": "r²SCAN+rVV10 with PAW at 450 eV, in the DFT code. The learned potential PET-MAD searched for the face's reconstruction and the film's placing, and DFT relaxed the lowest that it found, with the ceramic's lower half held and the film's outer layers rigid. There is no dipole correction. Each material's crystal and surface energy, and an insulator's band edges, were calculated once beforehand, and aren't among this design's timed runs.", "check_against_measurements": {"summary": "The work of adhesion was compared with published wetting, mostly read at second hand (Harding 1970, Ogino 1973, Li 1992, Gladkikh 2015, and others). Nearly all is of liquid drops, whose works were divided by 0.78, the median ratio of the liquids' measured tensions to the calculated surface energies. On 46 pairs, changes were 0.73 J/m² off, against 0.84 for predicting none, but changes of substrate alone were no better than predicting none, and Fe, Co and Ni on silica came out about 1 J/m² too low. So the least change is supported only for a change of metal. A single contact angle, fitted to all pairs, does better, at 0.60. Pairs that reacted in the laboratory were left out, though some are allowed here, such as Ti on MgO. The angle was not scored, and the height and the barrier are unchecked. Three pairs that were found later, on Y₂O₃ and BaTiO₃, were missed by 0.4 to 0.6 J/m², and leave those figures nearly as they are. Only 16 of the listed crystals were compared, so the rest are unchecked, as are films of Sb, Bi and compounds.", "properties": {"work of adhesion": {"bar": "missed, with an error in a change of 0.73 J/m² where at most 0.45 was allowed, and 73% of signs right where 80% were needed", "least_change_taken_as_resolved": "0.8 J/m²"}}, "failed": {"a work of adhesion's change between two substrates": "an error in a change of 0.68 J/m², against a bar of 0.45 and 0.60 for predicting no change"}}, "caution": "Some of these results are doubtful; see the notes after them.", "work_of_adhesion_J_per_m2": 0.34, "work_to_part_J_per_m2": 0.34, "work_to_part_before_sides_relax_J_per_m2": 0.55, "work_to_part_by_PET_MAD_J_per_m2": 0.2, "given_back_as_sides_relax_J_per_m2": {"film": 0.13, "ceramic": 0.07}, "contact_angle_degrees": 110, "metal_surface_energy_J_per_m2": 0.52, "ceramic_surface_energy_mean_of_both_faces_J_per_m2": 0.6, "first_layer_above_highest_ceramic_atom_angstrom": 2.9, "first_layer_to_nearest_ceramic_atom": {"In–F": {"least_angstrom": 2.39, "mean_angstrom": 3.51, "film_atoms": 11, "film_atoms_near_the_least": 3, "near_means_within_angstrom": 0.35}, "In–Ba": {"least_angstrom": 3.7, "mean_angstrom": 4.0, "film_atoms": 11, "film_atoms_near_the_least": 6, "near_means_within_angstrom": 0.35}}, "in_the_top_angstrom_of_a_cell_of_the_bare_face": "2 F and 1 Ba", "area_angstrom2": 107.4, "film_principal_strains": [0.0303, -0.0026], "angle_as_laid_between_film_shortest_in_plane_bond_and_face_shortest_repeat_degrees": 43.3, "k_mesh": [3, 2, 1], "electron_barrier_with_HSE06_edges_eV": 3.1, "ceramic_HSE06_gap_on_its_mesh_eV": 8.87, "barrier_range_over_the_middle_atoms_eV": 0.41, "barrier_definition": "The bulk's HSE06 conduction edge, lined up on the electrostatic potential at the slab's middle atoms, less the slab's r²SCAN+rVV10 Fermi level. The range is the span of those atoms' line-ups. That span is between single sites of a thin, relaxed slab, and isn't the mean's error. In 173 test designs the innermost atoms alone moved the mean by at most about 0.25 eV.", "bulk_HSE06_and_r2SCAN_edges_seconds_on_16_CPUs": 5, "structure_relaxed_by_PET_MAD": {"cell_angstrom": [[8.714, 0.0, 0.0], [0.0, 12.323, 0.0], [0.0, 0.0, 28.705]], "elements": ["F", "F", "F", "F", "Ba", "Ba", "Ba", "Ba", "F", "F", "F", "F", "F", "F", "F", "F", "Ba", "Ba", "Ba", "Ba", "F", "F", "F", "F", "F", "F", "F", "F", "Ba", "Ba", "Ba", "Ba", "F", "F", "F", "F", "F", "F", "F", "F", "Ba", "Ba", "Ba", "Ba", "F", "F", "F", "F", "In", "In", "In", "In", "In", "In", "In", "In", "In", "In", "In", "In", "In", "In", "In", "In", "In", "In", "In", "In", "In", "In", "In", "In", "In", "In", "In", "In", "In", "In", "In", "In", "In", "In", "In", "In", "In", "In", "In", "In", "In", "In", "In", "In"], "positions_angstrom": [[2.179, 1.425, 5.513], [2.179, 7.587, 5.513], [6.536, 1.425, 5.513], [6.536, 7.587, 5.513], [8.713, 0.0, 5.547], [8.713, 6.162, 5.547], [4.356, 0.0, 5.547], [4.356, 6.162, 5.547], [2.181, 4.732, 5.5], [2.181, 10.894, 5.5], [6.537, 4.732, 5.5], [6.537, 10.894, 5.5], [0.0, 4.621, 7.596], [0.0, 10.783, 7.596], [4.357, 4.621, 7.596], [4.357, 10.783, 7.596], [2.178, 3.081, 7.596], [2.178, 9.242, 7.596], [6.535, 3.081, 7.596], [6.535, 9.242, 7.596], [0.0, 1.54, 7.596], [0.0, 7.702, 7.596], [4.357, 1.54, 7.596], [4.357, 7.702, 7.596], [2.227, 1.534, 9.828], [2.187, 7.674, 9.787], [6.492, 1.531, 9.848], [6.541, 7.708, 9.815], [0.009, 0.022, 9.854], [-0.006, 6.171, 9.831], [4.362, -0.01, 9.792], [4.375, 6.143, 9.825], [2.132, 4.617, 9.837], [2.179, 10.773, 9.857], [6.596, 4.588, 9.859], [6.557, 10.779, 9.887], [8.714, 4.654, 12.271], [8.795, 10.844, 12.284], [4.37, 4.442, 11.83], [4.342, 10.875, 12.144], [2.191, 3.097, 11.901], [2.204, 9.161, 11.87], [6.525, 3.061, 11.941], [6.546, 9.207, 11.931], [0.012, 1.713, 11.821], [0.004, 7.863, 11.85], [4.328, 1.431, 12.14], [4.388, 7.841, 11.86], [11.492, 18.523, 15.056], [9.986, 14.39, 15.383], [9.23, 11.371, 14.546], [8.525, 20.409, 15.322], [8.721, 17.23, 14.625], [6.787, 13.424, 15.395], [6.162, 10.237, 15.552], [5.895, 18.482, 15.139], [13.081, 15.64, 15.436], [12.714, 12.294, 13.97], [11.654, 9.294, 15.499], [11.271, 16.232, 17.87], [10.596, 12.708, 17.868], [9.714, 9.456, 17.944], [8.986, 18.4, 17.85], [8.161, 15.067, 17.856], [7.489, 11.693, 17.962], [6.506, 20.443, 17.874], [5.845, 17.143, 17.934], [4.913, 13.805, 17.936], [12.946, 10.579, 17.966], [12.161, 19.478, 17.936], [12.695, 17.542, 20.506], [11.902, 14.181, 20.506], [11.11, 10.82, 20.506], [10.318, 19.782, 20.506], [9.526, 16.422, 20.506], [8.734, 13.061, 20.506], [7.942, 9.7, 20.506], [7.15, 18.662, 20.506], [6.357, 15.301, 20.506], [5.565, 11.94, 20.506], [13.487, 20.903, 20.506], [10.718, 17.77, 23.205], [9.926, 14.409, 23.205], [9.134, 11.048, 23.205], [8.342, 20.011, 23.205], [7.549, 16.65, 23.205], [6.757, 13.289, 23.205], [5.965, 9.928, 23.205], [5.173, 18.89, 23.205], [13.094, 15.53, 23.205], [12.302, 12.169, 23.205], [11.51, 21.131, 23.205]]}, "structure_relaxed_by_DFT": {"cell_angstrom": [[8.714, 0.0, 0.0], [0.0, 12.323, 0.0], [0.0, 0.0, 28.705]], "elements": ["F", "F", "F", "F", "Ba", "Ba", "Ba", "Ba", "F", "F", "F", "F", "F", "F", "F", "F", "Ba", "Ba", "Ba", "Ba", "F", "F", "F", "F", "F", "F", "F", "F", "Ba", "Ba", "Ba", "Ba", "F", "F", "F", "F", "F", "F", "F", "F", "Ba", "Ba", "Ba", "Ba", "F", "F", "F", "F", "In", "In", "In", "In", "In", "In", "In", "In", "In", "In", "In", "In", "In", "In", "In", "In", "In", "In", "In", "In", "In", "In", "In", "In", "In", "In", "In", "In", "In", "In", "In", "In", "In", "In", "In", "In", "In", "In", "In", "In", "In", "In", "In", "In"], "positions_angstrom": [[2.179, 1.425, 5.513], [2.179, 7.587, 5.513], [6.536, 1.425, 5.513], [6.536, 7.587, 5.513], [8.713, 0.0, 5.547], [8.713, 6.162, 5.547], [4.356, 0.0, 5.547], [4.356, 6.162, 5.547], [2.181, 4.732, 5.5], [2.181, 10.894, 5.5], [6.537, 4.732, 5.5], [6.537, 10.894, 5.5], [0.0, 4.621, 7.596], [0.0, 10.783, 7.596], [4.357, 4.621, 7.596], [4.357, 10.783, 7.596], [2.178, 3.081, 7.596], [2.178, 9.242, 7.596], [6.535, 3.081, 7.596], [6.535, 9.242, 7.596], [0.0, 1.54, 7.596], [0.0, 7.702, 7.596], [4.357, 1.54, 7.596], [4.357, 7.702, 7.596], [2.227, 1.541, 9.825], [2.184, 7.682, 9.782], [6.494, 1.536, 9.837], [6.539, 7.71, 9.802], [0.008, 0.015, 9.874], [-0.007, 6.164, 9.853], [4.36, -0.008, 9.81], [4.372, 6.147, 9.836], [2.134, 4.609, 9.83], [2.177, 10.767, 9.846], [6.59, 4.583, 9.846], [6.55, 10.772, 9.868], [8.709, 4.668, 12.179], [8.761, 10.846, 12.172], [4.372, 4.431, 11.782], [4.337, 10.872, 12.078], [2.192, 3.099, 11.929], [2.188, 9.178, 11.893], [6.529, 3.061, 11.963], [6.538, 9.225, 11.946], [0.012, 1.729, 11.786], [-0.007, 7.875, 11.808], [4.341, 1.434, 12.087], [4.376, 7.866, 11.804], [11.482, 18.456, 15.052], [9.984, 14.454, 15.418], [9.233, 11.385, 14.539], [8.556, 20.489, 15.308], [8.693, 17.29, 14.607], [6.775, 13.425, 15.401], [6.115, 10.246, 15.504], [5.866, 18.517, 15.159], [13.107, 15.606, 15.414], [12.683, 12.295, 13.968], [11.791, 9.236, 15.488], [11.288, 16.217, 17.842], [10.561, 12.6, 17.806], [9.751, 9.42, 17.906], [8.951, 18.336, 17.777], [8.158, 15.006, 17.864], [7.503, 11.634, 17.894], [6.495, 20.439, 17.82], [5.865, 17.116, 17.871], [4.854, 13.748, 17.884], [12.968, 10.585, 17.947], [12.15, 19.427, 17.905], [12.689, 17.569, 20.441], [11.897, 14.208, 20.441], [11.105, 10.847, 20.441], [10.312, 19.809, 20.441], [9.52, 16.448, 20.441], [8.728, 13.088, 20.441], [7.936, 9.727, 20.441], [7.144, 18.689, 20.441], [6.352, 15.328, 20.441], [5.56, 11.968, 20.441], [13.481, 20.93, 20.441], [10.712, 17.797, 23.14], [9.92, 14.436, 23.14], [9.128, 11.076, 23.14], [8.336, 20.038, 23.14], [7.544, 16.677, 23.14], [6.752, 13.316, 23.14], [5.959, 9.955, 23.14], [5.167, 18.917, 23.14], [13.089, 15.557, 23.14], [12.297, 12.196, 23.14], [11.504, 21.158, 23.14]]}, "notes_on_the_results": {"warnings": ["The first layer has been pulled out of shape. For 1 of its 11 In, the nearest atom of the film's other layers is 4.27 Å away, against 3.24 Å as it was laid. Parting the film just behind that layer wasn't calculated.", "The ceramic's top, from which the height is taken, is at its highest F, and 0.27 Å above the bare face's. Of the atoms in its outer 1 Å, 4 of 8 F have risen by 0.17 to 0.27 Å, 2 of 4 Ba have risen by 0.10 to 0.12 Å and 3 of 8 F have sunk by 0.10 to 0.12 Å. The rest have kept their heights within 0.1 Å."]}, "run_times": ["search of a film's placings with PET-MAD (92 atoms): 105 s on 16 vCPUs (AMD EPYC).", "r²SCAN+rVV10 relaxation of a slab, 5 runs (44 to 92 atoms): 41 to 262 s each on 16 vCPUs (AMD EPYC, Intel Xeon).", "r²SCAN+rVV10 levels of a slab (92 atoms): 48 s on 16 vCPUs (AMD EPYC)."]}